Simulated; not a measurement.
{"formula": "CaMn2Ge2", "space_group": "I4/mmm", "property": "relaxed structure and formation energy", "method": {"name": "r²SCAN", "program": "dft", "known_error": "On magnetic metals in our tests, it missed measured formation enthalpies by 0.08 eV per atom and volumes by 2% on average."}, "notes": ["A learned potential took the relaxation's first steps, and DFT finished it. No distortion of lower symmetry was looked for, except any that an order of spins or orbitals brings, so the crystal may be unstable against one.", "The hull is built from a list of measured and predicted phases of these elements, in the same method. Most of those were relaxed by a learned potential and then loosely by DFT, which in a few left the potential's cell as it was.", "In our tests the cohesive energies of 22 transition metals missed by 0.4 eV per atom on average, and a compound carries its elements' errors in proportion.", "The states at the Fermi level are averaged over about 0.1 eV.", "The formation energy is relative to fcc Ca, antiferromagnetic δ-Mn (lower in r²SCAN than its usual form) and diamond Ge.", "Our list of phases has no other structure of this formula, so none was compared.", "r²SCAN can give a metal moments that are too large, or that the real one lacks, and can choose the wrong order.", "r²SCAN's large moments on Mn made several metals' volumes over 5% too large in our tests."], "values": {"formation_energy_eV_per_atom": -0.516, "energy_above_hull_meV_per_atom": 0, "cohesive_energy_eV_per_atom": 3.78, "band_gap_eV": 0.0, "states_at_fermi_level_per_eV_per_atom": 0.25, "unenhanced_sommerfeld_coefficient_mJ_per_K2_per_mol_of_atoms": 0.58, "density_g_per_cm3": 5.19, "volume_Å3_per_atom": 18.89, "magnetic_order": "antiferromagnetic", "kind_of_order_is_decided_in_this_method": true, "net_moment_μB_per_formula_unit": 0.0, "dimensions_of_bonding": 3, "is_polar": false, "nearest_neighbours_Å": {"Ge–Ge": 2.53, "Mn–Ge": 2.53, "Ca–Ge": 3.22}, "neighbours": {"Ca": "8 Ge at 3.22 Å and 8 Mn at 3.41 Å", "Mn": "4 Ge at 2.53 Å, 4 Mn at 2.96 Å and 4 Ca at 3.41 Å", "Ge": "1 Ge at 2.53 Å, 4 Mn at 2.53 Å and 4 Ca at 3.22 Å"}, "lowest_mixture_of_other_formulas": [{"formula": "CaMnGe", "space_group": "P4/nmm", "share_of_atoms": 0.45, "formation_energy_eV_per_atom": -0.62, "structure_is_from": "the Materials Project"}, {"formula": "Mn5Ge3", "space_group": "P6_3/mcm", "share_of_atoms": 0.4, "formation_energy_eV_per_atom": -0.193, "structure_is_from": "the Materials Project"}, {"formula": "CaGe2", "space_group": "R-3m", "share_of_atoms": 0.15, "formation_energy_eV_per_atom": -0.56, "structure_is_from": "the Materials Project"}], "energy_above_that_mixture_meV_per_atom": -75}, "measured": ["Measured at an unlisted temperature: a = 4.170 Å and c = 10.880 Å (Zeitschrift für Naturforschung B 31, 890, 1976; COD 7222693). The relaxed volume is 0.1% smaller. In the measured cell, the relaxed fractional coordinates put every atom within 0.02 Å of its measured place.", "The measured magnetic order is antiferromagnetic, with antiferromagnetic (001) planes of Mn, by neutron diffraction (Malaman et al., Journal of Alloys and Compounds, 1994).", "The measured ordered moment of its Mn atoms is about 2.7 μB, at 2 K, by neutron diffraction (Malaman et al., Journal of Alloys and Compounds, 1994).", "The measured direction of the moments is along c, at 2 K, by neutron diffraction, on a polycrystal (Malaman et al., Journal of Alloys and Compounds, 1994).", "A real order can be non-collinear, or repeat over a longer distance than any of the few arrangements that are calculated.", "An ordered moment that is measured by neutrons includes the orbital part, and in an antiferromagnet is lowered by zero-point fluctuations of the spins, while a calculated one is the spin within a sphere.", "Measured: volume 18.92 Å³/atom (diffraction)."], "structure": {"cell": {"a": 4.189, "c": 10.768}, "sites": [["Ca", "2a", 0, 0, 0], ["Mn", "4d", 0, 0.5, 0.25], ["Ge", "4e", 0, 0, 0.3826]], "relaxed_in": "r²SCAN", "before_relaxation": {"source": "a measured one from the Crystallography Open Database", "space_group": "I4/mmm", "cell": {"a": 4.17, "c": 10.88}, "sites": [["Ca", "2a", 0, 0, 0], ["Mn", "4d", 0, 0.5, 0.25], ["Ge", "4e", 0, 0, 0.381]]}}, "notes_on_the_results": {"notes": ["The relaxed crystal is itself among the listed phases, one from the Materials Project, and the Materials Project or the COD lists a sample in its space group.", "It has no gap, as the valence and conduction bands overlap, by at least 0.34 eV."]}, "run_times": {"relaxation_and_ground_state": ["r²SCAN single point, 10 runs (spin-polarised): from 12 s (5 atoms, 576 k-points, light settings) to 48 s (5 atoms, 864 k-points) on 4 vCPUs, summing to 3.5 min.", "r²SCAN single point, 2 runs (10 atoms, 288 k-points, spin-polarised, light settings): 8 to 26 s each on 16 vCPUs (AMD EPYC).", "r²SCAN relaxation, 2 runs (5 atoms, spin-polarised): 45 s (400 k-points, 4 steps) and 67 s (512 k-points, 10 steps) on 4 vCPUs (AMD EPYC).", "r²SCAN relaxation (10 atoms, 200 k-points, spin-polarised, 4 steps): 71 s on 16 vCPUs (Intel Xeon).", "r²SCAN single point with band energies, 2 runs (5 atoms, 864 k-points, spin-polarised): 26 s (bands at 187 k-points) and 49 s (bands at 716 k-points) on 16 vCPUs (Intel Xeon).", "r²SCAN single point with band energies, 2 runs (5 atoms, 864 k-points, spin-polarised): 66 s (bands at 21 k-points) and 66 s (bands at 22 k-points) on 4 vCPUs (Intel Xeon).", "Together these used 78 vCPU-minutes."]}}